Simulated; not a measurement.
{"material": "amorphous Si₅₂Li₂₃B₁₆La₉ oxide", "nominal_atomic_percent": {"B": 6.32, "La": 3.56, "Li": 9.09, "O": 60.47, "Si": 20.55}, "how_its_cells_were_made": "The learned potential PET-MAD-S 1.6 cooled 6 melts of about 99 atoms (starting temperature 3900 to 4300 K) at 110 to 120 K/ps, with its pressure corrected to DFT's, to 45% of their starting temperature, and then to 300 K in a few ps. VASP, in r²SCAN+rVV10 without spin, then relaxed each glass's atoms and volume at 0 K. Springs kept the hot anions from pairing. So fast a quench leaves more disorder than a real glass has, and the composition may really crystallise or unmix.", "cell": "Number 1 of 6. One cell's values scatter about the glass's.", "atoms_in_the_cell": {"B": 6, "La": 3, "Li": 9, "O": 58, "Si": 20}, "structure": {"method": "A learned potential's quench, last relaxed in r²SCAN+rVV10 by our DFT code.", "cubic_cell_side_angstrom": 10.682, "positions_angstrom": {"B": [[9.2, 9.08, 3.37], [5.82, 4.6, 9.45], [7.48, 2.97, 9.26], [9.01, 5.9, 7.26], [0.45, 1.87, 3.56], [3.25, 8.86, 10.15]], "La": [[9.35, 0.82, 0.78], [3.57, 7.53, 6.43], [9.31, 2.57, 6.34]], "Li": [[8.37, 3.9, 0.45], [8.82, 6.7, 9.67], [6.9, 5.27, 5.91], [9.66, 7.1, 4.77], [3.08, 5.82, 9.51], [5.58, 7.92, 4.15], [6.79, 10.17, 2.65], [1.9, 10.36, 6.38], [8.0, 2.42, 3.18]], "O": [[6.05, 7.13, 5.94], [10.06, 1.59, 2.85], [7.35, 2.2, 10.44], [5.25, 3.85, 3.69], [2.05, 8.26, 9.94], [7.99, 2.49, 8.18], [6.8, 1.27, 2.0], [5.4, 3.49, 1.11], [3.8, 7.07, 4.18], [5.71, 7.95, 8.41], [1.63, 1.17, 3.63], [1.42, 8.56, 6.78], [8.29, 6.85, 2.41], [4.93, 1.3, 10.6], [1.12, 1.18, 7.08], [1.03, 4.04, 2.04], [8.64, 0.51, 5.61], [7.16, 4.34, 9.58], [3.84, 9.9, 5.85], [9.91, 6.95, 6.62], [3.38, 10.17, 9.89], [1.35, 6.28, 7.97], [1.86, 9.59, 2.24], [3.22, 2.89, 7.1], [9.71, 5.36, 8.54], [5.45, 3.99, 6.23], [3.61, 5.19, 2.19], [4.01, 0.05, 3.34], [0.05, 8.21, 0.85], [6.96, 7.46, 0.13], [0.86, 3.57, 7.91], [8.15, 4.07, 2.29], [8.67, 4.93, 6.35], [1.78, 7.01, 2.39], [10.47, 8.43, 3.44], [3.76, 5.51, 7.6], [7.38, 2.86, 4.89], [10.12, 2.99, 0.12], [5.21, 5.76, 9.86], [0.25, 10.43, 10.19], [5.07, 3.65, 8.81], [10.38, 8.13, 8.91], [10.09, 5.44, 3.58], [9.82, 5.45, 0.9], [1.22, 4.89, 10.13], [6.12, 8.46, 2.48], [7.45, 9.19, 6.89], [4.29, 8.04, 10.53], [6.25, 10.13, 4.69], [2.7, 1.13, 1.23], [2.52, 1.93, 9.38], [7.87, 6.68, 7.88], [6.02, 5.86, 2.01], [0.41, 3.05, 4.39], [8.77, 9.82, 2.37], [1.95, 5.23, 4.25], [8.48, 8.78, 4.53], [4.94, 1.65, 5.18]], "Si": [[4.31, 4.03, 7.4], [1.92, 2.27, 7.87], [2.88, 6.17, 3.25], [8.99, 5.4, 2.34], [0.71, 4.44, 3.59], [7.72, 9.92, 5.46], [6.06, 2.03, 0.81], [0.52, 8.88, 10.12], [4.72, 0.09, 4.83], [5.11, 4.57, 2.27], [6.84, 7.73, 7.2], [0.58, 4.99, 8.61], [5.81, 2.99, 4.97], [3.35, 1.01, 10.42], [6.81, 7.25, 1.8], [5.61, 7.35, 9.91], [0.4, 7.59, 7.52], [0.25, 4.25, 0.63], [2.58, 0.31, 2.62], [0.87, 8.32, 2.24]]}}, "density": {"method": "The volume that VASP's r²SCAN+rVV10 gave after the learned potential's quench.", "known_error": "It was 4% from the measured density (root mean square) in 45 oxide glasses and dense films.", "g_per_cm3": 2.77}, "thermal_conductivity": {"method": "Calculated by the harmonic theory of Allen and Feldman, in r²SCAN+rVV10 without spin, by our plane-wave PAW DFT code. That relaxed the cell's atoms again at its volume, to 0.003 eV/Å, and found its force constants by perturbation theory, at 500 eV and Γ. They were interpolated to 4×4×4 wavevectors, with the long-ranged forces of the Born charges. A mode's diffusivity sums its couplings to the others by the heat flux, and we gave that sum's delta function a Gaussian's standard deviation of 1.5 meV, which is four spacings of the lower half of the modes. The modes have Bose–Einstein statistics, and the structure is frozen at every temperature. Anharmonicity, the long free paths of sound waves, any electrons' heat and a film's interfaces are left out.", "known_error": "It usually reads low, and it failed its check on films. For about 55 bulk oxide glasses at room temperature, it gave a median 0.8 of the measured value, and 0.65 to 1.1 for eight in ten. About a quarter of those were measured as diffusivities, which we multiplied by our own heat capacities. For 19 oxide and nitride films the median was 0.8 too, but that range was 0.5 to 1.6, and it predicted the changes between one laboratory's films no better than assuming none. In–Zn and In–Ga–Zn oxides read 0.45 to 0.75, and no oxide of Hf or Zr could be checked. Other temperatures are nearly unchecked, and the cold values can be much lower still, as Si₃N₄'s was at 100 K.", "cautions": ["Some of these results are doubtful; see the notes after them."], "at_300_k_w_per_m_k": 0.786, "along_x_y_and_z_at_300_k_w_per_m_k": [0.824, 0.883, 0.652], "by_temperature_w_per_m_k": {"100 K": 0.385, "150 K": 0.537, "200 K": 0.647, "250 K": 0.727, "300 K": 0.786, "400 K": 0.868, "500 K": 0.92, "600 K": 0.953}, "notes_on_the_results": {"cautions": ["In this cell, some interpolated modes away from Γ are imaginary, and are left out."]}}, "dielectric_response": {"method": "Perturbation theory in r²SCAN+rVV10 by our DFT code, on a shifted 2×2×2 mesh, with the ions' part from the harmonic modes at Γ. One soft mode can dominate that part in a cell.", "known_error": "These weren't themselves checked against measurements. In 356 oxide cells both constants were a median 2% above those of a method in VASP, whose static constant erred by about 25% against measured oxides. That one was 1.6 to 1.8 times too high for five of nine films with much La or Zr, and only 0.4 to 0.6 of the four highest measured constants, those of Nb₂O₅, SrTa₂O₆, LaLuO₃ and a bismuth borate.", "electronic_dielectric_constant": 2.49, "static_dielectric_constant": 6.76, "mean_born_charges_e": {"B": 2.3, "La": 3.89, "Li": 1.06, "O": -1.71, "Si": 3.2}}, "run_times": ["r²SCAN+rVV10 relaxation, perturbation theory with a field and Allen–Feldman sums in our DFT code (96 atoms): 329 s on 16 vCPUs (AMD EPYC)."]}